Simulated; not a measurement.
{"material": "amorphous Si₄₂Al₃₁B₁₆Mg₁₁ oxide", "nominal_atomic_percent": {"Al": 11.68, "B": 6.03, "Mg": 4.14, "O": 62.34, "Si": 15.82}, "how_its_cells_were_made": "The learned potential PET-MAD-S 1.6 cooled 6 melts of about 101 atoms (starting temperature 4000 to 4400 K) at 110 to 120 K/ps, with its pressure corrected to DFT's, to 45% of their starting temperature, and then to 300 K in a few ps. VASP, in r²SCAN+rVV10 without spin, then relaxed each glass's atoms and volume at 0 K. Springs kept the hot anions from pairing. So fast a quench leaves more disorder than a real glass has, and the composition may really crystallise or unmix.", "cell": "Number 6 of 6. One cell's values scatter about the glass's.", "atoms_in_the_cell": {"Al": 12, "B": 6, "Mg": 4, "O": 63, "Si": 16}, "structure": {"method": "A learned potential's quench, last relaxed in r²SCAN+rVV10 by our DFT code.", "cubic_cell_side_angstrom": 10.696, "positions_angstrom": {"Al": [[0.8, 9.75, 3.61], [3.65, 2.91, 6.1], [4.4, 5.86, 1.13], [8.28, 0.42, 5.31], [0.68, 8.85, 9.55], [1.57, 3.92, 4.73], [3.55, 6.15, 6.03], [1.04, 3.92, 10.31], [8.43, 7.94, 3.87], [8.03, 7.54, 8.62], [0.82, 7.14, 4.99], [6.94, 1.02, 2.68]], "B": [[9.49, 4.93, 0.86], [6.3, 6.14, 4.82], [8.9, 2.41, 8.49], [6.46, 2.34, 5.33], [9.12, 10.41, 1.88], [8.81, 9.0, 10.5]], "Mg": [[6.25, 1.41, 10.19], [4.58, 9.86, 7.72], [10.38, 7.68, 1.95], [10.14, 2.11, 3.39]], "O": [[5.17, 2.43, 5.5], [5.91, 6.74, 1.21], [10.03, 9.65, 2.56], [1.77, 9.59, 10.66], [4.17, 10.06, 1.03], [2.88, 9.45, 7.03], [2.93, 4.51, 5.81], [7.78, 7.85, 10.4], [3.66, 6.63, 7.67], [8.51, 10.05, 0.72], [1.88, 2.44, 9.91], [6.03, 1.9, 1.47], [1.53, 7.26, 9.09], [8.07, 1.51, 9.21], [4.53, 2.47, 10.27], [1.33, 0.68, 3.22], [10.29, 5.64, 1.82], [3.51, 0.37, 9.33], [2.72, 2.4, 4.62], [0.37, 9.41, 7.95], [8.27, 7.58, 2.18], [3.3, 6.33, 2.39], [7.87, 0.28, 6.94], [6.17, 10.57, 8.96], [3.69, 6.09, 10.27], [9.66, 6.38, 8.41], [10.05, 3.88, 0.23], [3.9, 8.58, 9.47], [8.84, 5.12, 6.25], [7.26, 5.97, 8.38], [3.58, 2.43, 7.76], [1.27, 0.78, 6.59], [9.04, 3.6, 3.87], [10.1, 8.39, 10.67], [5.53, 9.48, 6.08], [3.31, 2.16, 1.96], [7.4, 3.11, 5.94], [5.13, 6.03, 5.39], [9.91, 1.87, 7.79], [8.02, 9.46, 4.79], [3.92, 0.29, 3.53], [1.17, 5.52, 3.87], [1.61, 8.34, 2.85], [8.23, 5.42, 0.64], [8.61, 3.72, 8.55], [0.47, 3.25, 5.89], [6.27, 10.14, 2.59], [4.89, 4.26, 1.54], [6.92, 7.42, 4.74], [8.72, 0.92, 2.45], [0.87, 6.46, 6.6], [9.85, 1.12, 5.16], [2.7, 7.24, 4.88], [10.03, 7.42, 4.11], [0.99, 4.76, 8.77], [7.65, 8.23, 7.11], [0.92, 3.33, 3.05], [4.33, 8.5, 3.22], [0.84, 9.19, 5.3], [8.64, 9.47, 9.1], [7.01, 1.37, 4.43], [7.06, 5.15, 4.29], [1.8, 4.68, 1.01]], "Si": [[7.71, 10.69, 8.48], [2.78, 1.42, 3.32], [8.2, 4.24, 5.02], [3.25, 2.0, 9.25], [0.05, 1.8, 6.39], [8.52, 5.17, 7.85], [0.63, 6.16, 8.13], [0.95, 4.81, 2.37], [6.86, 8.72, 5.84], [4.7, 9.92, 2.58], [3.31, 9.83, 10.38], [4.61, 2.77, 1.22], [3.02, 7.58, 3.3], [7.45, 6.82, 1.0], [3.28, 7.08, 9.12], [1.39, 9.85, 6.76]]}}, "density": {"method": "The volume that VASP's r²SCAN+rVV10 gave after the learned potential's quench.", "known_error": "It was 4% from the measured density (root mean square) in 45 oxide glasses and dense films.", "g_per_cm3": 2.64}, "thermal_conductivity": {"method": "Calculated by the harmonic theory of Allen and Feldman, in r²SCAN+rVV10 without spin, by our plane-wave PAW DFT code. That relaxed the cell's atoms again at its volume, to 0.003 eV/Å, and found its force constants by perturbation theory, at 500 eV and Γ. They were interpolated to 4×4×4 wavevectors, with the long-ranged forces of the Born charges. A mode's diffusivity sums its couplings to the others by the heat flux, and we gave that sum's delta function a Gaussian's standard deviation of 1.5 meV, which is four spacings of the lower half of the modes. The modes have Bose–Einstein statistics, and the structure is frozen at every temperature. Anharmonicity, the long free paths of sound waves, any electrons' heat and a film's interfaces are left out.", "known_error": "It usually reads low, and it failed its check on films. For about 55 bulk oxide glasses at room temperature, it gave a median 0.8 of the measured value, and 0.65 to 1.1 for eight in ten. About a quarter of those were measured as diffusivities, which we multiplied by our own heat capacities. For 19 oxide and nitride films the median was 0.8 too, but that range was 0.5 to 1.6, and it predicted the changes between one laboratory's films no better than assuming none. In–Zn and In–Ga–Zn oxides read 0.45 to 0.75, and no oxide of Hf or Zr could be checked. Other temperatures are nearly unchecked, and the cold values can be much lower still, as Si₃N₄'s was at 100 K.", "at_300_k_w_per_m_k": 1.02, "along_x_y_and_z_at_300_k_w_per_m_k": [0.922, 1.05, 1.07], "by_temperature_w_per_m_k": {"100 K": 0.457, "150 K": 0.671, "200 K": 0.824, "250 K": 0.934, "300 K": 1.02, "400 K": 1.12, "500 K": 1.19, "600 K": 1.23}}, "dielectric_response": {"method": "Perturbation theory in r²SCAN+rVV10 by our DFT code, on a shifted 2×2×2 mesh, with the ions' part from the harmonic modes at Γ. One soft mode can dominate that part in a cell.", "known_error": "These weren't themselves checked against measurements. In 356 oxide cells both constants were a median 2% above those of a method in VASP, whose static constant erred by about 25% against measured oxides. That one was 1.6 to 1.8 times too high for five of nine films with much La or Zr, and only 0.4 to 0.6 of the four highest measured constants, those of Nb₂O₅, SrTa₂O₆, LaLuO₃ and a bismuth borate.", "electronic_dielectric_constant": 2.48, "static_dielectric_constant": 5.88, "mean_born_charges_e": {"Al": 2.8, "B": 2.26, "Mg": 2.07, "O": -1.68, "Si": 3.16}}, "run_times": ["r²SCAN+rVV10 relaxation, perturbation theory with a field and Allen–Feldman sums in our DFT code (101 atoms): 359 s on 16 vCPUs (AMD EPYC)."]}